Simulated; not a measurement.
{"formula": "Sr2UF8", "space_group": "C2/m", "property": "magnetic ordering temperature, exchange couplings and magnons", "method": {"name": "r²SCAN+U (U = 1 eV on uranium) fit to collinear orders' energies, with a classical Monte Carlo", "program": "The DFT code and UppASD 6.0.2", "known_error": "Our tests had too few crystals with such spins to give its error."}, "notes": ["These values belong to the calculated collinear order, which may well not be the real one, and another order would have others.", "The couplings are from the energies of collinear orders, with the relaxed crystal held. 10 runs were made, in cells of up to 22 atoms. The k-meshes have 32 to 36 points.", "The Curie–Weiss temperature is much rougher than an ordering temperature, and can have the wrong sign where couplings compete.", "With the same couplings, quantum spins S would have mean-field and Curie–Weiss temperatures (S + 1)/S times as large as these classical ones.", "With a U the couplings and magnons may still be too strong. Classical spins order too low, which can hide that in the temperature.", "The remaining notes are on the crystal's structure and ground state.", "The ground state's moments on uranium are the spins alone, without the orbital moments that spin–orbit coupling brings. The real moments on uranium, and their order, may be quite different, or they may vanish.", "In our tests on UO₂, CeO₂ and CeF₃, the gap in r²SCAN+U was about 1 to 3 eV too narrow (against the measured gaps in Chen and Kaltsoyannis, J. Phys. Chem. C 126, 11426, 2022; Lukens et al., Chemical Science, 2023; and Itoh et al., Journal of Luminescence, 2009).", "With spin–orbit coupling a gap in r²SCAN+U is usually too narrow, so it needn't be nearer the real one than the gap without.", "r²SCAN+U can choose the wrong magnetic order, or give one to a crystal that really has none."], "caution": "Some of these results are doubtful; see the notes after them.", "values": {"neel_temperature_K": null}, "structure": {"cell": {"a": 14.163, "b": 4.078, "c": 5.621, "beta": 110.66}, "sites": [["Sr", "4i", 0.3185, 0, 0.3179], ["U", "2a", 0, 0, 0], ["F", "4i", 0.092, 0, 0.4059], ["F", "4i", 0.1486, 0, 0.9373], ["F", "4i", 0.2907, 0, 0.7159], ["F", "4i", 0.4778, 0, 0.1967]], "relaxed_in": "r²SCAN+U (U = 1 eV on uranium)", "starting_structure": "a calculated one from the Alexandria database"}, "ground_state": {"method": "r²SCAN+U", "program": "dft", "energy_above_hull_meV_per_atom": 16, "magnetic_order": "antiferromagnetic", "kind_of_order_is_decided_in_this_method": false}, "notes_on_the_results": {"notes": ["Because of the f moments of U, none of the figures below is given as a value.", "They are fitted to E = −Σ J e·e over pairs of unit vectors, so a positive J favours parallel spins. There are 5 couplings, out to 7.6 Å, which take in those of longer bonds. They have as many terms as there are energies, so nothing tests the fit. The spins are U 2.0 μB, by the orders' net moments. Spin–orbit coupling is left out, and the functional describes the f moments of U badly, so what follows may be far from the truth.", "The chief couplings in meV, each with the first atom's number of such neighbours and how their spins lie: U–U −0.25 (2 at 4.08 Å, opposed), +0.01 (2 at 5.62 Å, parallel), 0.00 (4 at 6.94 Å, opposed), 0.00 (4 at 7.37 Å, half opposed), 0.00 (4 at 7.60 Å, half opposed).", "All of one atom's couplings add up to: U +0.50 meV. In such a sum each counts as positive where it favours this order. In the model, parallel spins lie 0.49 meV per spin above this order, with the structure held.", "In the model this order is stable against every small turn, so no spiral, canting or other order lies lower.", "In a classical Monte Carlo (UppASD) it orders at 0.27 K, against 1.9 K in mean field. In one direction its order has next to no stiffness, since its layers or chains are hardly coupled or since couplings cancel, and a lone layer or chain of such spins never quite orders. So the Monte Carlo's figure is only an estimate: the temperature at which the order spreads across the finite sample that was simulated, or across one of its layers. Whether and where the real crystal orders would depend on its anisotropy and on quantum fluctuations, which are left out. The Curie–Weiss temperature is −1.8 K for these classical spins.", "Magnons, by UppASD's linear spin-wave theory without anisotropy: their band is 0.52 meV wide, and long waves travel at 0.30 km/s in the fastest direction. The long waves' speed in the slowest direction couldn't be settled.", "The remaining notes are on the crystal's structure and ground state.", "The magnetic order is undecided, since the lowest states are too close to rank with confidence.", "The gap depends on the order: in r²SCAN+U and on the same k-points, another state, with a net moment of 2.0 μB per formula unit, has a gap that is 0.13 eV narrower."]}, "run_times": {"this_property": ["r²SCAN+U single point, 4 runs (22 atoms, 36 k-points, spin-polarised): 22 to 41 s each on 16 vCPUs (Intel Xeon), summing to 2.0 min.", "r²SCAN+U single point, 6 runs (22 atoms, spin-polarised): from 31 s (36 k-points) to 54 s (32 k-points) on 4 vCPUs (Intel Xeon), summing to 4.4 min.", "UppASD, classical Heisenberg Monte Carlo temperature scan with the model's ground state and spin waves (2 spins and 16 couplings per cell, supercells of some thousands of spins): 20 s on 16 vCPUs (AMD EPYC).", "Together these used 55 vCPU-minutes."]}}